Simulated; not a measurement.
{"formula": "W5RhIr6", "space_group": "Immm", "property": "relaxed structure and formation energy", "method": {"name": "r²SCAN", "program": "dft", "known_error": "On alloys and other crystals with few anions or none in our tests, it missed measured formation enthalpies by 0.05 eV per atom and volumes by 1.5% on average. Its competing phases and elements may have used any of our builds. Put on one zero, their energies agreed within 0.13 meV per atom in nine of ten, but about one magnetic run in fifty ended in another state."}, "notes": ["A learned potential took the relaxation's first steps, and DFT finished it. No distortion of lower symmetry was looked for, except any that an order of spins or orbitals brings, so the crystal may be unstable against one.", "The values with spin–orbit coupling rest on a further run, with no atom moved. All the others leave it out.", "The hull is built from a list of measured and predicted phases of these elements, in the same method. Most of those were relaxed by a learned potential and then loosely by DFT, which in a few left the potential's cell as it was.", "In our tests the cohesive energies of 22 transition metals missed by 0.4 eV per atom on average, and a compound carries its elements' errors in proportion.", "The states at the Fermi level are averaged over about 0.1 eV.", "A label such as W1 counts that element's sites, in the structure's order.", "The formation energy is relative to bcc W, fcc Rh and fcc Ir.", "Our list of phases has no other structure of this formula, so none was compared."], "values": {"formation_energy_eV_per_atom": -0.271, "energy_above_hull_meV_per_atom": 49, "cohesive_energy_eV_per_atom": 7.61, "band_gap_eV": 0.0, "states_at_fermi_level_per_eV_per_atom": 0.5, "unenhanced_sommerfeld_coefficient_mJ_per_K2_per_mol_of_atoms": 1.19, "density_g_per_cm3": 20.44, "volume_Å3_per_atom": 14.73, "magnetic_order": "none", "formation_energy_with_spin_orbit_eV_per_atom": -0.265, "band_gap_with_spin_orbit_eV": 0.0, "states_at_fermi_level_with_spin_orbit_per_eV_per_atom": 0.51, "dimensions_of_bonding": 3, "is_polar": false, "nearest_neighbours_Å": {"W–Ir": 2.73, "Rh–Ir": 2.75}, "neighbours": {"W1": "8 Ir (4 at 2.74 and 4 at 2.75 Å) and 4 W at 2.75 Å [cuboctahedron]", "W2": "8 Ir (6 at 2.75 and 2 at 2.77 Å), 2 W at 2.75 Å and 2 Rh at 2.76 Å [cuboctahedron]", "W3": "8 Ir (2 at 2.73, 2 at 2.75 and 4 at 2.76 Å) and 4 W at 2.75 Å [cuboctahedron]", "Rh": "8 Ir (4 at 2.75 and 4 at 2.77 Å) and 4 W at 2.76 Å [cuboctahedron]", "Ir1": "6 W (2 at 2.73, 2 at 2.74 and 2 at 2.77 Å), 4 Ir at 2.75 Å and 2 Rh at 2.77 Å [cuboctahedron]", "Ir2": "1 Rh at 2.75 Å, 7 W (5 at 2.75 and 2 at 2.76 Å) and 4 Ir at 2.75 Å [cuboctahedron]"}, "shortest_distances_of_other_pairs_Å": {"Rh–Rh": 3.9}, "lowest_mixture_of_other_formulas": [{"formula": "WIr", "space_group": "Pmma", "share_of_atoms": 0.567, "formation_energy_eV_per_atom": -0.301, "structure_is_from": "the Materials Project"}, {"formula": "WIr2", "space_group": "Pnma", "share_of_atoms": 0.3, "formation_energy_eV_per_atom": -0.367, "structure_is_from": "Alexandria"}, {"formula": "W2Rh5Ir", "space_group": "Amm2", "share_of_atoms": 0.133, "formation_energy_eV_per_atom": -0.3, "structure_is_from": "OQMD"}], "energy_above_that_mixture_meV_per_atom": 49}, "structure": {"cell": {"a": 3.897, "b": 7.773, "c": 11.67}, "sites": [["W", "2a", 0, 0, 0], ["W", "4i", 0, 0, 0.3326], ["W", "4j", 0.5, 0, 0.1661], ["Rh", "2d", 0.5, 0, 0.5], ["Ir", "4h", 0, 0.2527, 0.5], ["Ir", "8l", 0, 0.2508, 0.1667]], "relaxed_in": "r²SCAN", "before_relaxation": {"source": "a calculated one from the Alexandria database", "space_group": "Immm", "cell": {"a": 3.929, "b": 7.833, "c": 11.749}, "sites": [["W", "2a", 0, 0, 0], ["W", "4i", 0, 0, 0.3323], ["W", "4j", 0.5, 0, 0.1663], ["Rh", "2d", 0.5, 0, 0.5], ["Ir", "4h", 0, 0.2532, 0.5], ["Ir", "8l", 0, 0.2503, 0.1668]]}}, "notes_on_the_results": {"notes": ["No lower state came from starting with parallel or opposed spins."]}, "run_times": {"relaxation_and_ground_state": ["The learned potential PET-MAD, first guess at the structure, which DFT may not use (12 atoms): 13 s on 4 vCPUs (AMD EPYC).", "r²SCAN single point, 7 runs (12 atoms): from 19 s (320 k-points, light settings) to 85 s (189 k-points, spin-polarised, light settings) on 4 vCPUs (Intel Xeon), summing to 5.2 min.", "r²SCAN single point, 4 runs: from 15 s (24 atoms, 144 k-points, spin-polarised, light settings) to 53 s (24 atoms, 160 k-points, spin-polarised, light settings) on 16 vCPUs, summing to 2.0 min.", "r²SCAN relaxation, 2 runs (12 atoms): 10 s (540 k-points, 4 steps) and 15 s (288 k-points, 5 steps) on 16 vCPUs.", "r²SCAN single point with band energies (12 atoms, 288 k-points, bands at 192 k-points): 25 s on 16 vCPUs (Intel Xeon).", "r²SCAN single point with density of states (12 atoms, 128 k-points, 1,024-point k-mesh for the density of states): 10 s on 16 vCPUs (AMD EPYC).", "r²SCAN+SOC single point with density of states (12 atoms, 128 k-points, 1,024-point k-mesh for the density of states): 20 s on 16 vCPUs (AMD EPYC).", "Together these used 76 vCPU-minutes."]}}